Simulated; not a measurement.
{"formula": "BaZrBr6", "space_group": "C2/m", "property": "orbital make-up of the electronic states", "method": {"name": "r²SCAN+rVV10, with Löwdin's projections of the states", "program": "our DFT code", "known_error": "In our tests on 61 crystals, our DFT code and VASP agreed within 0.05 eV on a centre and 1 point on a share nine times in ten, but another choice of orbitals often changes a share by 10 to 60% of itself, and typically moves a centre by 0.1 eV, or by 0.3 for an early metal's d and 0.7 for a metal's p."}, "notes": ["Our DFT code projects the states on free atoms' orbitals, made orthogonal by Löwdin's method, and our own script averages over energy, so counts and shares are approximate.", "A shell's centre is the mean energy of the middle 80% of its filled states, over all its element's atoms, and its marks are the means around their 10% and 90% points. Its count includes its share of the bonds, so a formally empty shell has one too.", "Energies are from the valence-band top, and states are counted down to −17 eV. A shell may have gaps between its marks, so its centre is a mean and needn't be a level. Weight in a distant band can pull a mark far out, and the centre too.", "The shares of the highest filled and the lowest empty state are means over any states that are degenerate with them. Those within 0.3 eV can differ, since a flatter band nearby can outweigh that state.", "The rest of the states lies in shells that aren't named, such as most elements' outer s, or in no orbital, as between the atoms. Most metals' empty p shells aren't projected on, so their neighbours' counts and shares take in part of that weight.", "The empty d shell of Ba is projected on for the shares, and not for the counts.", "The d shell of Ba is wide enough to take in part of the neighbours' states, so its weight in the filled states can be too high.", "These states are calculated without spin–orbit coupling, which would split Ba 5p and Br 4p.", "The remaining notes are on the crystal's structure and ground state.", "The gap of a halide in r²SCAN+rVV10 is typically 25 to 35% too narrow, by our tests."], "values": {"filled_shells": {"Ba 5p": {"electrons_per_atom": 6.0, "centre_eV": -11.91, "lower_mark_eV": -12.4, "upper_mark_eV": -11.8}, "Zr 4d": {"electrons_per_atom": 2.5, "centre_eV": null, "lower_mark_eV": null, "upper_mark_eV": -1.6}, "Br 4p": {"electrons_per_atom": 5.5, "centre_eV": -1.56, "lower_mark_eV": -2.9, "upper_mark_eV": -0.4}}, "shares_within_0.3_eV_of_the_valence_band_top_percent": {"Br 4p": 98, "Ba 5d": 1, "Zr 4d": 1, "the rest": 1}, "shares_within_0.3_eV_of_the_conduction_band_bottom_percent": {"Zr 4d": 77, "Br 4p": 15, "Ba 5d": 4, "the rest": 4}, "shares_of_the_highest_filled_state_percent": {"Br 4p": 98, "Zr 4d": 1}, "shares_of_the_lowest_empty_state_percent": {"Zr 4d": 76, "Br 4p": 10, "Ba 5d": 9, "the rest": 5}}, "structure": {"cell": {"a": 7.754, "b": 10.945, "c": 6.692, "beta": 104.73}, "sites": [["Ba", "2a", 0, 0, 0], ["Zr", "2d", 0, 0.5, 0.5], ["Br", "4i", 0.2266, 0, 0.6589], ["Br", "8j", 0.1569, 0.3304, 0.7631]], "relaxed_in": "r²SCAN+rVV10", "starting_structure": "a calculated one from the Alexandria database"}, "ground_state": {"method": "r²SCAN+rVV10", "program": "our DFT code", "energy_above_hull_meV_per_atom": 53, "magnetic_order": "none"}, "notes_on_the_results": {"notes": ["Part of Zr 4d lies far down, among the s bands, which pull its lower mark down to −9.9 eV, and can pull its centre too, which comes out at −2.82 eV, so neither is given as a value.", "The highest energy at which Ba 5p holds most of the states is −11.78 eV, and the next band begins 8.05 eV above that."]}, "run_times": {"this_property": ["Our DFT code, r²SCAN+rVV10 single point with density of states, 2 runs (8 atoms, 4×4×4 k-mesh, 9×9×9 k-mesh for the density of states): 26 to 37 s each on 16 vCPUs (Intel Xeon).", "Of these, the runs added for the analysis of the shells (methods run: r²SCAN+rVV10) used 6.9 vCPU-minutes.", "Of these, the runs added for the analysis of the band edges (methods run: r²SCAN+rVV10) used 9.9 vCPU-minutes.", "A calculation may also rest on runs that weren't added for it."]}}